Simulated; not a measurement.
{"material": "amorphous SiO₂/largely crystalline HfO₂ with an oxide layer of 75% Sn and 25% C", "family": "dipole layers between amorphous silica and largely crystalline hafnia", "design": {"dopant": "C", "codopant": "Sn", "share": 75}, "added_cations_1e14_per_cm2": {"C": 1.81, "Sn": 5.44}, "method": "Learned potentials made this structure. NEP89 quenched the two films, and PET-MAD relaxed them, and then, with every mass set to 25 u, melted the middle of the stack at 5000 K, held it at 3200 K for 4.5 ps, cooled it to 1400 K in 9 ps and then to 100 K, and relaxed it. r²SCAN at 500 eV (PAW, Γ point, dipole correction) then relaxed it for up to 12 steps, towards 0.12 eV/Å. Atoms tagged 0 stayed where the potentials put them, and those tagged 2 moved as one body. The undoped stacks' and crystalline oxides' values were calculated beforehand in the DFT code, with the same PAW files. A threshold shift is the vacuum step of a blank, which is the same stack with a layer of HfO₂, less this stack's. In trials with C alone, no chain of bonds joined the silica to the hafnia in 12 of 16 cells. The shift of such a cell is that of two separate faces with the oxide between them, and not of a bonded gate stack. About half of the carbon was free CO₂.", "check_against_measurements": "This method missed its check: for six elements, differences between mean shifts were 0.32 V off, where 0.25 was allowed and predicting no change gives 0.44. That supports a large change's direction, and not its size. The other quantities are unchecked. No measured shift was compared for C. No measured shift was compared for Sn.", "limits": "There is no silicon channel, gate metal or fixed charge, and the layer was put at the interface by hand. The potentials have no explicit long-range electrostatics. PET-MAD's energies favour large dipoles more than r²SCAN's do, so it probably exaggerates differences between layers. The slab's free faces can set its gap. The melt's height is fixed by an assumed volume for each oxide, which the added thickness mostly repeats.", "note": "This is one small glass. Its step scatters from glass to glass by 0.6 to 1.2 V, depending on the layer, so only the mean of many is a prediction. A state's shares are as the DFT code divides it among the atoms, and another division would give other shares.", "zero_of_the_shifts": "The blank only adds HfO₂ to HfO₂, which should shift nothing, yet its vacuum step lies 0.26 ± 0.05 V from that of the stack with no layer, for an unknown cause. So the zero of these shifts is unsure by about that much, and those from the blank were mostly more negative than the measured ones. This layer's mean shift is negative from the blank and positive from the stack with no layer, so the calculation doesn't show which way it moves a threshold.", "threshold_shift_of_all_cells_V": {"mean": -0.036, "standard_error": 0.083, "cells": 109, "mean_from_the_stack_with_no_layer": 0.243}, "r2SCAN": {"vacuum_step_hafnia_less_silica_eV": -1.965, "slab_gap_eV": 2.411, "highest_filled_state_shares": {"O": 0.97, "Si": 0.01, "Hf": 0.0, "Sn": 0.02, "C": 0.0}, "lowest_empty_state_shares": {"O": 0.52, "Si": 0.01, "Hf": 0.04, "Sn": 0.42, "C": 0.01}, "threshold_shift_V": 0.174, "largest_force_left_eV_per_angstrom": 1.458, "dopants": {"C": {"effective_coordination_number": 1.99, "oxygen_bond_angstrom": 1.161, "share_of_its_oxygens_on_Si": 0.0, "share_of_its_oxygens_on_Hf": 0.0}, "Sn": {"effective_coordination_number": 4.56, "oxygen_bond_angstrom": 2.017, "share_of_its_oxygens_on_Si": 0.17, "share_of_its_oxygens_on_Hf": 0.65}}, "Si_O_Si_bridges": 46, "oxygens_on_one_Si": 4, "O_O_bonds": 0}, "structure_from_the_learned_potentials": {"cell_angstrom": [10.5, 10.5, 30.0], "elements": "O O Si O Si O Si O O O O Si O Si O O Si O O O O O O Si O O O O Si O O O Si Si Si O O Si O O Si O Si O O Si Si O O Si O Si Si O Si Si O O O O O O O O O O O Si O O Si Si Hf O O Hf O Hf Hf O O O O O O Hf O Hf O O O O O Hf Hf O Hf Hf O O Hf Hf O O Hf Hf Hf O O Hf O Hf O O O O O O Hf Hf O O O Hf O Hf O O O O O O O O O O O O Hf O O O Hf Hf O O O O O O Sn Sn O Sn O C O Sn O O C O O Sn O O O Sn", "tags": "111000110001001010101111110011110111101001001100010100001011100110110101222222112212222211212222122111211211212111222212121211211121111121121121111111111111111111111111", "positions_angstrom": [[7.622, 2.835, 10.97], [3.191, 5.959, 10.042], [0.261, 6.336, 11.194], [10.055, 2.446, 9.21], [4.059, 4.326, 6.26], [10.076, 6.903, 8.052], [3.16, 6.243, 11.665], [9.533, 5.264, 14.628], [9.13, 8.247, 6.173], [6.52, 6.773, 8.015], [8.006, 0.011, 6.105], [5.345, 8.467, 11.647], [5.602, 4.932, 6.194], [1.937, 6.441, 5.952], [0.878, 7.351, 10.022], [5.473, 0.71, 6.843], [5.144, 4.083, 12.132], [7.048, 4.171, 8.247], [6.786, 7.905, 12.272], [9.766, 10.467, 7.958], [8.827, 0.289, 10.308], [5.51, 8.218, 10.051], [3.127, 0.961, 10.699], [3.825, 1.881, 9.542], [5.46, 2.111, 9.41], [9.435, 6.881, 11.975], [3.003, 5.303, 5.414], [2.064, 6.485, 7.577], [9.675, 0.115, 11.658], [8.256, 3.18, 13.897], [1.293, 4.314, 8.946], [3.8, 4.942, 12.36], [3.913, 1.186, 6.687], [8.296, 7.993, 11.642], [6.545, 3.354, 9.714], [4.462, 0.838, 14.273], [1.594, 6.278, 12.138], [9.46, 9.825, 6.468], [5.734, 4.445, 10.626], [7.665, 1.368, 8.3], [1.809, 9.397, 6.21], [8.101, 7.868, 10.021], [6.841, 5.403, 7.192], [6.835, 9.361, 8.219], [9.002, 9.303, 12.284], [0.384, 3.555, 10.044], [6.793, 7.977, 9.074], [0.389, 10.054, 5.684], [3.007, 0.001, 5.977], [5.261, 0.981, 12.879], [3.948, 2.685, 5.968], [2.86, 4.642, 9.159], [1.074, 7.456, 8.413], [0.328, 6.162, 5.647], [9.141, 1.09, 8.974], [9.542, 6.713, 6.525], [6.872, 1.163, 12.976], [3.537, 4.511, 7.741], [3.37, 3.359, 9.973], [5.112, 10.028, 12.08], [10.207, 4.85, 10.763], [3.166, 1.264, 8.132], [1.465, 8.93, 7.772], [1.149, 2.707, 11.172], [4.037, 7.571, 12.055], [2.218, 7.992, 5.448], [0.751, 0.058, 11.323], [7.982, 2.257, 12.534], [8.254, 5.712, 6.412], [1.978, 1.321, 13.188], [6.946, 0.243, 7.349], [1.8, 1.286, 11.612], [9.864, 8.756, 24.148], [2.86, 2.259, 22.58], [8.109, 4.663, 24.575], [8.112, 0.849, 23.06], [9.858, 2.261, 22.577], [4.611, 0.849, 23.063], [4.523, 5.054, 18.928], [8.147, 1.055, 20.977], [2.86, 7.506, 22.563], [1.112, 9.901, 24.58], [8.05, 6.238, 20.976], [8.115, 9.905, 24.581], [9.862, 4.979, 22.761], [6.362, 8.758, 24.152], [6.36, 10.233, 22.771], [1.113, 6.094, 23.043], [4.826, 8.848, 16.515], [5.414, 2.118, 16.572], [4.608, 9.904, 24.586], [9.589, 6.098, 18.815], [9.867, 7.507, 22.561], [2.862, 3.512, 24.161], [6.361, 3.515, 24.156], [8.109, 2.219, 24.532], [2.861, 2.059, 20.421], [9.86, 3.513, 24.159], [9.863, 10.233, 22.765], [4.909, 8.747, 20.172], [6.206, 7.514, 16.844], [8.082, 4.681, 18.461], [4.613, 2.217, 24.537], [3.65, 3.788, 20.189], [6.371, 7.495, 20.445], [1.112, 0.848, 23.059], [9.903, 2.126, 20.444], [1.07, 6.88, 20.588], [1.112, 7.458, 24.519], [9.593, 7.434, 20.447], [1.112, 4.657, 24.577], [1.003, 6.863, 18.291], [2.146, 1.527, 18.487], [4.66, 1.276, 20.872], [6.362, 4.98, 22.755], [8.114, 7.464, 24.514], [6.357, 2.26, 22.576], [2.863, 4.977, 22.763], [3.164, 7.849, 20.471], [8.112, 6.098, 23.041], [3.231, 4.021, 17.653], [4.613, 4.661, 24.577], [6.161, 3.832, 19.055], [2.861, 8.755, 24.151], [9.874, 0.722, 18.825], [1.317, 3.348, 17.857], [1.107, 2.214, 24.534], [4.692, 6.24, 20.848], [8.396, 3.417, 20.0], [2.966, 6.647, 18.858], [6.364, 7.51, 22.562], [1.1, 1.082, 21.02], [0.855, 3.412, 19.798], [2.355, 0.162, 16.052], [2.826, 7.028, 14.978], [7.684, 4.35, 16.42], [4.615, 7.464, 24.514], [6.898, 6.934, 15.132], [6.489, 2.201, 20.304], [2.862, 10.232, 22.767], [1.613, 8.49, 17.199], [7.496, 1.205, 16.109], [4.612, 6.096, 23.042], [1.206, 10.176, 18.365], [6.196, 4.617, 13.225], [9.398, 1.459, 12.508], [4.799, 5.904, 16.922], [1.264, 5.384, 16.96], [9.676, 7.656, 15.951], [4.846, 2.465, 12.239], [2.762, 1.8, 14.892], [7.52, 5.189, 14.531], [0.917, 2.582, 15.872], [9.622, 3.541, 15.57], [9.732, 3.553, 17.602], [6.447, 1.65, 16.355], [8.012, 8.795, 20.373], [3.048, 8.8, 15.805], [7.517, 8.826, 17.57], [10.31, 8.641, 18.924], [10.099, 8.526, 15.321], [6.533, 6.397, 18.69], [6.747, 0.986, 18.818], [3.152, 5.288, 15.961], [0.048, 9.415, 14.724], [2.301, 9.48, 19.753], [3.335, 3.693, 14.835], [8.154, 10.125, 18.873]]}, "structure_after_r2SCAN": {"cell_angstrom": [10.5, 10.5, 30.0], "elements": "O O Si O Si O Si O O O O Si O Si O O Si O O O O O O Si O O O O Si O O O Si Si Si O O Si O O Si O Si O O Si Si O O Si O Si Si O Si Si O O O O O O O O O O O Si O O Si Si Hf O O Hf O Hf Hf O O O O O O Hf O Hf O O O O O Hf Hf O Hf Hf O O Hf Hf O O Hf Hf Hf O O Hf O Hf O O O O O O Hf Hf O O O Hf O Hf O O O O O O O O O O O O Hf O O O Hf Hf O O O O O O Sn Sn O Sn O C O Sn O O C O O Sn O O O Sn", "tags": "111000110001001010101111110011110111101001001100010100001011100110110101222222112212222211212222122111211211212111222212121211211121111121121121111111111111111111111111", "positions_angstrom": [[7.717, 2.751, 10.788], [3.215, 5.955, 10.04], [0.282, 6.289, 11.206], [10.055, 2.446, 9.21], [4.059, 4.326, 6.26], [10.076, 6.903, 8.052], [3.193, 6.234, 11.662], [10.031, 4.955, 14.238], [9.13, 8.247, 6.173], [6.52, 6.773, 8.015], [8.006, 0.011, 6.105], [5.362, 8.435, 11.57], [5.602, 4.932, 6.194], [1.937, 6.441, 5.952], [0.868, 7.313, 10.028], [5.473, 0.71, 6.843], [5.256, 4.102, 12.208], [7.048, 4.171, 8.247], [6.786, 7.903, 12.238], [9.766, 10.467, 7.958], [8.854, 0.226, 10.278], [5.481, 8.13, 9.995], [3.217, 0.939, 10.666], [3.856, 1.892, 9.514], [5.477, 2.128, 9.374], [9.407, 6.79, 11.961], [3.003, 5.303, 5.414], [2.064, 6.485, 7.577], [9.753, 0.021, 11.589], [8.266, 3.178, 13.554], [1.321, 4.286, 8.957], [3.866, 4.934, 12.332], [3.913, 1.186, 6.687], [8.311, 7.958, 11.639], [6.576, 3.35, 9.681], [4.67, 0.606, 14.114], [1.626, 6.25, 12.139], [9.46, 9.825, 6.468], [5.866, 4.425, 10.698], [7.665, 1.368, 8.3], [1.809, 9.397, 6.21], [8.104, 7.876, 10.018], [6.841, 5.403, 7.192], [6.835, 9.361, 8.219], [9.089, 9.233, 12.272], [0.424, 3.511, 10.052], [6.793, 7.977, 9.074], [0.389, 10.054, 5.684], [3.007, 0.001, 5.977], [5.441, 0.903, 12.724], [3.948, 2.685, 5.968], [2.881, 4.637, 9.166], [1.074, 7.456, 8.413], [0.328, 6.162, 5.647], [9.141, 1.09, 8.974], [9.542, 6.713, 6.525], [7.051, 1.004, 12.771], [3.537, 4.511, 7.741], [3.418, 3.364, 9.98], [5.188, 10.018, 11.866], [10.26, 4.788, 10.802], [3.166, 1.264, 8.132], [1.465, 8.93, 7.772], [1.207, 2.621, 11.137], [4.034, 7.598, 12.019], [2.218, 7.992, 5.448], [0.822, -0.041, 11.221], [8.092, 2.171, 12.314], [8.254, 5.712, 6.412], [2.076, 1.158, 13.105], [6.946, 0.243, 7.349], [1.86, 1.189, 11.533], [10.61, 8.531, 23.689], [3.606, 2.034, 22.12], [8.855, 4.438, 24.116], [8.859, 0.624, 22.6], [10.605, 2.036, 22.117], [5.357, 0.624, 22.604], [5.243, 4.92, 18.507], [8.907, 0.817, 20.497], [3.607, 7.282, 22.104], [1.858, 9.676, 24.121], [8.777, 6.034, 20.474], [8.861, 9.68, 24.121], [10.609, 4.754, 22.301], [7.109, 8.533, 23.693], [7.107, 10.008, 22.311], [1.86, 5.869, 22.584], [5.459, 8.738, 16.04], [6.569, 1.801, 15.847], [5.355, 9.679, 24.126], [10.33, 6.04, 18.442], [10.613, 7.282, 22.101], [3.609, 3.287, 23.702], [7.108, 3.29, 23.697], [8.856, 1.994, 24.073], [3.618, 1.868, 19.99], [10.607, 3.288, 23.699], [10.61, 10.008, 22.305], [5.633, 8.605, 19.739], [6.892, 7.459, 16.442], [8.77, 4.651, 18.333], [5.36, 1.992, 24.077], [4.403, 3.598, 19.74], [7.08, 7.365, 20.016], [1.858, 0.623, 22.599], [10.643, 2.005, 19.996], [1.809, 6.798, 20.108], [1.858, 7.233, 24.059], [10.318, 7.335, 20.022], [1.859, 4.432, 24.117], [1.715, 6.742, 17.861], [2.893, 1.442, 18.059], [5.415, 1.074, 20.416], [7.108, 4.755, 22.296], [8.861, 7.24, 24.055], [7.104, 2.035, 22.116], [3.61, 4.752, 22.303], [3.881, 7.709, 20.015], [8.859, 5.873, 22.582], [3.975, 3.905, 17.241], [5.36, 4.436, 24.117], [6.892, 3.712, 18.711], [3.608, 8.53, 23.691], [10.611, 0.683, 18.347], [2.047, 3.278, 17.556], [1.854, 1.989, 24.074], [5.42, 6.08, 20.413], [9.076, 3.29, 19.804], [3.708, 6.504, 18.413], [7.11, 7.285, 22.103], [1.817, 0.881, 20.554], [1.649, 3.287, 19.501], [2.743, -0.03, 15.798], [3.418, 6.902, 14.641], [8.32, 4.313, 16.224], [5.362, 7.239, 24.055], [7.742, 6.894, 14.802], [7.226, 2.038, 19.863], [3.608, 10.007, 22.308], [2.307, 8.337, 16.824], [8.874, 1.465, 15.772], [5.359, 5.871, 22.582], [1.909, 10.088, 17.924], [6.17, 4.777, 13.371], [9.525, 1.4, 12.399], [5.55, 5.776, 16.459], [1.971, 5.222, 16.603], [10.502, 7.219, 15.861], [5.037, 2.451, 12.259], [3.052, 1.669, 14.687], [7.951, 5.033, 14.259], [1.38, 2.432, 15.714], [10.128, 3.483, 15.502], [10.406, 3.539, 17.493], [7.7, 1.634, 15.833], [8.706, 8.643, 20.002], [3.663, 8.715, 15.385], [8.178, 8.773, 17.202], [10.955, 8.627, 18.547], [10.899, 7.814, 14.936], [7.224, 6.301, 18.26], [7.587, 0.927, 18.315], [3.87, 5.165, 15.556], [0.805, 8.47, 14.085], [3.058, 9.329, 19.262], [3.761, 3.497, 14.535], [8.939, 9.998, 18.53]]}, "run_times": ["melt and quench of 2 cells with the learned potential PET-MAD, 64 runs (168 atoms): 2,251 to 5,944 s each on 4 vCPUs (AMD EPYC, Intel Xeon).", "r²SCAN relaxation, 119 runs (168 atoms): 182 to 920 s each on 16 vCPUs (AMD EPYC, Intel Xeon).", "HSE06 single point, 4 runs (168 atoms): 528 to 928 s each on 16 vCPUs (AMD EPYC, Intel Xeon)."]}